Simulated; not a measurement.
{"step": "cyclo[CH2CH2CH2CHCHCH]* → chd* + H*", "abbreviations": {"chd": "1,3-cyclohexadiene, C6H8"}, "face": "Ir(100)", "about": "Part of a network of reactions for the thermal atomic layer deposition of Ir on itself. The slab was cut from the crystal at rev-vdW-DF2's lattice (a = 3.859 Å), and is 7.7 Å thick, with its lowest 60% of atoms held. In rev-vdW-DF2 its surface energy is 22% above that of the lowest face that was tried, (111). In rev-vdW-DF2's tests of this slab with Cl, CO and an adatom, a finer k-mesh than the energies' moved an energy of adsorption by up to 0.009 eV (0.5%), a wider cell (where the site was the same) by 0.02 eV (0.9%), and more held layers by 0.06 eV (3.3%), where the percentages are of those energies' mean size. This face is as it was cut. A real clean Ir(100) takes on a denser, nearly hexagonal top layer, which many adsorbates undo, and which wasn't calculated.", "method": "Plane-wave PAW DFT in our DFT code. rev-vdW-DF2 made the structures and vibrations, from starts that learned potentials proposed, and r²SCAN+rVV10, optB88-vdW and RPBE are single points on those structures. optB88-vdW is close kin to rev-vdW-DF2, so their agreement shows little, and RPBE has no dispersion, so it binds large fragments too weakly. A star marks what is adsorbed. Each fragment is alone in its cell on a clean face, where a film that grows is crowded and rough. Energies are electronic, with no zero-point energy unless they say so. The slab is Ir80, with its lowest 48 atoms held, in a cell of 1.19 nm² by 25 Å, with a dipole correction. Its k-mesh is 2×2 shifted for structures and 3×3 shifted for energies, which are extrapolated from a Gaussian smearing of 0.2 eV. Each energy had a search for lower electronic states. rev-vdW-DF2's also tested for a magnet, and the other methods have spin only where it found one. Wavenumbers are with the slab held still, so by the reduced mass the stretch of a bond to one of its atoms is too low, by up to about half where that atom is much the lighter. Reactants and products are each at their lowest found, and apart, from runs that aren't among those timed here. Atoms count as bonded within 1.22 times the sum of their covalent radii plus 0.1 Å, and hollows of different stacking aren't told apart.", "search": "The learned potential PET-MAD began 18 scans and 40 guesses with the bonds half made, and refined the lowest, which it also tried at 24 other places. Another learned potential climbed from 32 copies of the lowest tops. DFT tried 3 of the lowest paths, and a lower one may exist. Moves between sites and conformers are taken to be faster than the step. One calculator jumped between all these structures, which is the likely cause of any warning on its trajectory's energy.", "known_errors": ["Against 15 barriers of small molecules on Ru, Rh, Ir and NiAl, derived from measurements (three are those of functionals that match molecular beams, one of them RPBE), the mean absolute error was 0.41 eV (46% of the mean size) in rev-vdW-DF2, 0.50 (55%) in r²SCAN+rVV10, 0.35 (39%) in optB88-vdW and 0.16 (18%) in RPBE. On average rev-vdW-DF2 put the 7 from the gas 0.56 eV (77%) too low, the 5 splittings on the surface 0.29 eV (31%) too low and the 3 recombinations 0.28 eV (22%) too high. In rev-vdW-DF2, 29 differences between them of over 0.2 eV (0.87 on average) were 58% off, and 86% had the right sign. So rev-vdW-DF2 missed our pass mark (0.2 eV and 25%, with differences under 50% off and 85% right in sign). RPBE met it. Trends between faces are barely tested. No measured case had a halogen, a precursor or a large ligand, or was on Mo or a silicide.", "A random 162 steps were searched again on PET-MAD alone, about three times as hard and from another seed. In rev-vdW-DF2 its top was over 0.1 eV lower (about 14% of a typical barrier) in 24, and that much higher in 11. Only 10 of the lower ones were converged saddles that lead to the products, and those were at most 0.5 eV lower.", "As a test of the program alone, VASP made r²SCAN+rVV10 single points on the same structures for 1099 steps of smaller fragments without spin. Its barriers differed from our DFT code's by a mean 0.004 eV (0.6% of their mean size), and by at most 0.03."], "outcome": "The top is a saddle that was converged on DFT's forces, with a negative curvature along its mode. DFT relaxations from its two sides gave the structures before and after it. Those could stop at 0.05 eV/Å, so either may be a shelf and no true minimum.", "top_above_the_reactants_eV": {"rev-vdW-DF2": 0.39, "r²SCAN+rVV10": 0.36, "optB88-vdW": 0.47, "RPBE": 0.48, "range": "0.12 eV, 28% of their mean size (0.11 eV without RPBE)"}, "reaction_energy_eV": {"rev-vdW-DF2": -0.56, "r²SCAN+rVV10": -0.66, "optB88-vdW": -0.48, "RPBE": -0.42, "range": "0.24 eV, 45% of their mean size (0.18 eV without RPBE)", "signs": "agree"}, "rates": {"about": "By transition-state theory, at kT/h over the highest in free energy of the top and the two sides, with no tunnelling, diffusion or count of equivalent paths. Where two fragments meet, a constant is per site, and is to be multiplied by both coverages. The adsorbate's atoms vibrate harmonically on a rigid slab, with imaginary modes and those under 50 cm⁻¹ raised to that, which understates the entropy of what is loosely bound.", "°C": [200, 300, 400], "forward": {"rev-vdW-DF2_zero_point_change_to_the_top_eV": -0.12, "rev-vdW-DF2_prefactor_over_the_top_at_300_°C_per_s": "1.0e+13", "log10_rate_constant_per_s": {"rev-vdW-DF2": [10.0, 10.6, 11.1], "r²SCAN+rVV10": [10.4, 10.9, 11.3], "optB88-vdW": [9.1, 9.9, 10.4], "RPBE": [9.1, 9.9, 10.4], "range": [1.3, 1.0, 0.9], "range_without_RPBE": [1.3, 1.0, 0.9]}}, "backward": {"rev-vdW-DF2_zero_point_change_to_the_top_eV": 0.0, "rev-vdW-DF2_prefactor_over_the_top_at_300_°C_per_s": "7.2e+12", "log10_rate_constant_per_s": {"rev-vdW-DF2": [2.7, 4.5, 5.7], "r²SCAN+rVV10": [1.9, 3.8, 5.2], "optB88-vdW": [2.6, 4.5, 5.7], "RPBE": [3.3, 5.0, 6.2], "range": [1.4, 1.2, 1.0], "range_without_RPBE": [0.8, 0.7, 0.5]}}}, "in_rev-vdW-DF2": {"apart": {"cyclo[CH2CH2CH2CHCHCH]*": "C to 1 Ir (×3); H to 1 Ir", "chd*": "C to 1 Ir (×4)", "H*": "H to 2 Ir"}, "along_the_path": {"before": {"eV_against_the_top_on_the_structures_mesh": -0.26, "parting_C5–H7_Å": 1.16, "bonded": "C to 1 Ir (×3)"}, "top": {"eV_against_the_top_on_the_structures_mesh": 0.0, "parting_C5–H7_Å": 1.42, "bonded": "C to 1 Ir (×4); H to 1 Ir"}, "after": {"eV_against_the_top_on_the_structures_mesh": -0.61, "parting_C5–H7_Å": 2.38, "bonded": "C to 1 Ir (×4); H to 2 Ir"}}, "at_the_top": {"bonds_to_the_slab_Å": {"C1–Ir(s)": [2.18], "C3–Ir(s)": [2.15], "C5–Ir(s)": [2.41], "H7–Ir(s)": [1.69], "C14–Ir(s)": [2.15]}, "own_bonds_Å": {"C1–C3": 1.5, "C3–C5": 1.51, "C5–C8": 1.52, "C8–C11": 1.53, "C1–C14": 1.5, "C11–C14": 1.53}, "bader_charge_e": -0.07, "bader_charges_e": {"C1": -0.1, "C3": -0.09, "C5": -0.08, "C8": 0.05, "C11": 0.04, "C14": -0.1}, "work_function_eV": {"clean": 5.81, "with_it": 4.76}, "d_band_centre_of_the_bonded_atoms_when_clean_eV": -2.02, "largest_move_of_a_slab_atom_Å": 0.09, "wavenumbers_cm-1": "676i 102 119 145 186 209 343 403 465 488 527 556 595 735 759 832 835 852 882 933 966 990 1055 1073 1125 1150 1153 1178 1241 1261 1274 1290 1316 1325 1410 1422 1850 2896 2901 2929 2930 2939 2953 2966 2977", "structure_Å": "C1 0.00 0.00 2.01; H2 -0.50 -0.77 2.63; C3 1.49 -0.11 2.02; H4 1.85 -0.97 2.61; C5 2.24 1.16 2.34; H6 3.24 0.87 2.71; H7 3.07 1.92 1.48; C8 1.55 2.08 3.33; H9 1.58 1.54 4.29; H10 2.15 3.00 3.47; C11 0.10 2.42 2.98; H12 -0.48 2.51 3.92; H13 0.05 3.41 2.51; C14 -0.59 1.37 2.10; H15 -1.66 1.30 2.35; Ir(s) -0.61 -0.71 0.04; Ir(s) 2.09 -0.72 0.04; Ir(s) 2.11 2.02 0.09; Ir(s) -0.64 1.99 0.04"}}, "run_times": ["a search for a fragment's poses with the learned potential PET-MAD (95 atoms): 689 s on 16 vCPUs (Intel Xeon).", "a search for a step's saddles with the learned potential PET-MAD (95 atoms): 1,308 s on 16 vCPUs (AMD EPYC).", "rev-vdW-DF2 search for a saddle and its ends in our DFT code, with the learned potential PET-MAD choosing the steps, 2 runs (95 atoms): 551 to 959 s each on 16 vCPUs (AMD EPYC, Intel Xeon).", "rev-vdW-DF2 relaxation of a slab in our DFT code (80 atoms): 58 s on 16 vCPUs (Intel Xeon).", "rev-vdW-DF2 single point on a slab in our DFT code, with a search for lower electronic states, 3 runs (80 to 95 atoms): 29 to 641 s each on 16 vCPUs (AMD EPYC, Intel Xeon).", "r²SCAN+rVV10 single point on a slab in our DFT code, with a search for lower electronic states, 2 runs (80 to 95 atoms): 193 to 339 s each on 16 vCPUs (AMD EPYC, Intel Xeon).", "optB88-vdW single point on a slab in our DFT code, with a search for lower electronic states, 2 runs (80 to 95 atoms): 49 to 106 s each on 16 vCPUs (AMD EPYC, Intel Xeon).", "RPBE single point on a slab in our DFT code, with a search for lower electronic states, 2 runs (80 to 95 atoms): 56 to 66 s each on 16 vCPUs (AMD EPYC).", "searches for saddles and their ends with a learned potential, and not DFT (95 atoms): 22 s on one shared H100.", "rev-vdW-DF2 force constants of an adsorbate by finite differences in our DFT code, 3 runs (95 atoms): 711 to 987 s each on 16 vCPUs (AMD EPYC, Intel Xeon)."]}